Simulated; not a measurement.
{"step": "Si• + HF → Si–F + H", "site": "a dangling bond on Si, backed by two Si and one Ge", "place": "0.8 Å into the Si₀.₇₅Ge₀.₂₅ from interface 2, strained Si₀.₇₅Ge₀.₂₅(110) under SiO₂", "stack": "SiO₂ on strained Si₀.₇₅Ge₀.₂₅(110)", "series": ["a molecule that passivates one dangling bond and frees an H atom (at H125, a dangling bond on Si, backed by two Si and one Ge) in a stack of SiO₂ on strained Si₀.₇₅Ge₀.₂₅(110), by the molecule", "the step X• + HF → X–F + H (X is the site's own atom), at the dangling bonds in a stack of SiO₂ on strained Si₀.₇₅Ge₀.₂₅(110)"], "model": "The clean cell has 231 atoms and is 10.9 × 11.5 Å in the plane. It repeats 19 Å of Si₀.₇₅Ge₀.₂₅ and 12 Å of amorphous SiO₂, with no vacuum. In the plane the Si₀.₇₅Ge₀.₂₅ has r²SCAN's lattice constant of Si (a = 5.444 Å). The alloy has its share of Ge in each plane, at random, but its atoms that bond to the film's anions are all Si, and so are those that bear H. Its band edges are those of a 16-atom cell, which in r²SCAN lay within 0.06 eV (about 10% of the gap) of the mean of six random 64-atom ones. The film is one small, fully bonded network of about 2.3 g/cm³, which stands in for the glass. The channel's atoms with one, two and three bonds to O number 10, 1 and 0 at interface 1, and 10, 0 and 0 at interface 2. The cell has the bonds of a model of SiO₂ on Si(110). That is one of 48 networks that were annealed by switching bonds under a model of springs, with six H atoms on chosen sorts of site. The learned potential PET-MAD relaxed the lowest, and r²SCAN chose among eight for a low energy, a clean gap, a small field in the channel and a usual density. The cell was aged until 47 anneals and pushes with PET-MAD proposed nothing that r²SCAN put 0.01 eV lower. r²SCAN then relaxed its atoms and its period. A real interface has many local structures, and this is only one.", "method": "Plane-wave PAW DFT in our DFT code, with waves that fade out about a cutoff of 510 eV and end at 561, the one k-point (¼, ¼, ¼) and 0.01 eV of Gaussian smearing. A model of springs sketched routes for this step, with its possible partners and the sides from which they meet. PET-MAD and another learned potential followed those, and proposed 3 routes. The meta-GGA r²SCAN took a single point at each one's top, and relaxed the ends of each, with all atoms free in a fixed lattice. It ran a climbing-image nudged elastic band of five inner images on 3 of them, and the one with about the lowest top is given, with a preference for the named bonds and for low ends. The screened hybrid HSE06 then relaxed that route's ends and band again. The values in the double range-separated hybrid HISS and the long-range corrected hybrid LC-ωPBE are single points on HSE06's structures. The values in r²SCAN+rVV10 and the GGA RPBE are single points on r²SCAN's structures. The periodic images of each stage's fitted dipole are removed by this study's own model of layered dielectrics. Every functional's start, top and end were solved with a search for lower electronic states. This is one step at one site of one model, and another mechanism can be lower. The energies have no vibrations, tunnelling or temperature.", "known_errors": "Against 10 measured activation energies of H₂'s reaction with dangling bonds and of the H's loss, with zero-point terms, HSE06 was 0.35 eV off on average (16% of their size). That missed our marks, but beat predicting no change between like cases. The others' mean misses were: HISS 0.36 eV (17%), r²SCAN 0.39 eV (18%). At the Si and Ge of a channel, its barriers counted from H₂ in the gas were on average 0.33 eV too low (21%), and its energies to free an H atom 0.48 eV too high (18%). Some of the measured barriers count from H₂ dissolved in the oxide, which could move that first error by 0.1 eV (6%) either way. Those are all in Si, SiGe, SiC or SiO₂, and no other material's, passivant's or step's energy was checked. In 162 cases drawn at random, a wider search from another seed found a top over 0.1 eV lower in r²SCAN for 11, by up to 1.05 eV (65% of its barrier). In 124 cases, VASP's r²SCAN barrier on the same structures differed by 0.01 eV on average (0.9%). A site alone was relaxed once from the clean stack's structure, with no search for lower forms. ", "notes": ["In HSE06 and r²SCAN the H that is given off ends bonded to Si1, and not as a free atom."], "conventions": "The reaction energy is the end's less the start's. Each is this route's own local minimum, with the reactants or the products side by side, and their lowest form can lie well under it. Atoms keep their numbers in the clean stack, but for added ones and the site's own H, which follow those, and z runs across the layers. Each near atom is given in one periodic image, so a bond may cross the cell's edge. An IAO charge is an atom's charge in our DFT code's intrinsic atomic orbitals.", "bonds_in_HSE06": {"broken": ["F232–H233"], "formed": ["Si1–H233", "Si2–F232"]}, "barrier_eV": {"HSE06": 1.41, "HISS": 1.57, "LC-ωPBE": 1.63, "r²SCAN": 1.33, "r²SCAN+rVV10": 1.33, "RPBE": 1.27}, "reverse_barrier_eV": {"HSE06": 1.24, "HISS": 1.4, "LC-ωPBE": 1.47, "r²SCAN": 1.31, "r²SCAN+rVV10": 1.29, "RPBE": 1.12}, "reaction_energy_eV": {"HSE06": 0.16, "HISS": 0.17, "LC-ωPBE": 0.16, "r²SCAN": 0.02, "r²SCAN+rVV10": 0.04, "RPBE": 0.15}, "eV over the neutral dangling bond alone and HF in the gas": {"start": {"HSE06": 0.11, "HISS": 0.07, "LC-ωPBE": 0.13, "r²SCAN": -0.09, "r²SCAN+rVV10": -0.26, "RPBE": 0.43}, "top": {"HSE06": 1.51, "HISS": 1.64, "LC-ωPBE": 1.76, "r²SCAN": 1.24, "r²SCAN+rVV10": 1.07, "RPBE": 1.7}, "end": {"HSE06": 0.27, "HISS": 0.24, "LC-ωPBE": 0.28, "r²SCAN": -0.07, "r²SCAN+rVV10": -0.22, "RPBE": 0.58}}, "eV over the neutral passivated site alone and a free H atom": {"start": {"HSE06": -0.54, "HISS": -0.45, "LC-ωPBE": -0.35, "r²SCAN": -0.6, "r²SCAN+rVV10": -0.68, "RPBE": -0.52}, "top": {"HSE06": 0.87, "HISS": 1.12, "LC-ωPBE": 1.28, "r²SCAN": 0.73, "r²SCAN+rVV10": 0.66, "RPBE": 0.74}, "end": {"HSE06": -0.38, "HISS": -0.28, "LC-ωPBE": -0.19, "r²SCAN": -0.57, "r²SCAN+rVV10": -0.63, "RPBE": -0.38}}, "reaction_energy_between_the_separated_parts_eV": {"HSE06": 0.65, "HISS": 0.52, "LC-ωPBE": 0.48, "r²SCAN": 0.5, "r²SCAN+rVV10": 0.41, "RPBE": 0.96}, "agreement_of_the_functionals": {"spread_of_the_barrier": "0.36 eV, or 26% of HSE06's barrier", "all_give_the_reaction_energy_one_sign": true}, "paths": {"HSE06": {"distance_along_it_angstrom": [0.0, 1.33, 2.39, 3.55, 4.99, 6.2, 7.89], "uncorrected_energy_eV": [0.0, 0.08, 0.11, 0.26, 0.45, 1.4, 0.16], "lengths_angstrom": {"Si1–H233": [4.86, 4.63, 3.68, 3.39, 3.53, 3.02, 1.61], "Si2–F232": [4.06, 4.03, 4.04, 3.21, 2.48, 1.82, 1.62], "F232–H233": [0.94, 0.93, 0.93, 0.94, 0.96, 1.09, 2.67]}}, "r²SCAN": {"distance_along_it_angstrom": [0.0, 1.41, 2.57, 4.22, 5.49, 6.6, 7.81], "uncorrected_energy_eV": [0.0, 0.1, 0.11, 0.45, 1.33, 0.12, 0.02], "lengths_angstrom": {"Si1–H233": [4.83, 4.44, 3.44, 3.46, 3.02, 2.15, 1.59], "Si2–F232": [4.02, 3.98, 3.66, 2.59, 1.84, 1.62, 1.62], "F232–H233": [0.94, 0.93, 0.94, 0.96, 1.08, 2.33, 2.62]}}}, "hydrogen's_vibrations_in_r²SCAN": {"moving_atoms_with_all_others_held": ["H233"], "harmonic_modes_per_cm": {"start": [591, 769, 3511], "top": ["346i", 525, 785], "end": [414, 687, 1614]}, "zero_point_energy_to_add_eV": {"barrier": {"H": -0.221, "D": -0.156}, "reverse_barrier": {"H": -0.087, "D": -0.062}, "reaction_energy": {"H": -0.134, "D": -0.095}}}, "rates": {"about": "Estimates as (kT/h) exp(−barrier/kT), with any zero-point term above, and with no entropy or tunnelling. They are for atoms that already lie as at that end, so the supply of a reactant isn't in them. A barrier under 0.15 eV has none, nor has a path with no top between its ends, or an end that is held or that lies over a dip. The isotope ratio is from the harmonic partition functions of the modes above. An error of 0.1 eV is a factor of 18 at 125 °C, and of 6 at 400 °C.", "forward at 125 °C": {"log10_per_second": {"HSE06": -2.1, "HISS": -4.2, "LC-ωPBE": -4.9, "r²SCAN": -1.1, "r²SCAN+rVV10": -1.1, "RPBE": -0.4}, "spread_in_decades": 4.5, "rate_over_that_with_D_for_every_moving_H": 6.5}, "forward at 400 °C": {"log10_per_second": {"HSE06": 4.2, "HISS": 3.0, "LC-ωPBE": 2.6, "r²SCAN": 4.8, "r²SCAN+rVV10": 4.8, "RPBE": 5.3}, "spread_in_decades": 2.7, "rate_over_that_with_D_for_every_moving_H": 3.0}, "reverse at 125 °C": {"log10_per_second": {"HSE06": -1.7, "HISS": -3.7, "LC-ωPBE": -4.6, "r²SCAN": -2.6, "r²SCAN+rVV10": -2.3, "RPBE": -0.2}, "spread_in_decades": 4.4, "rate_over_that_with_D_for_every_moving_H": 2.2}, "reverse at 400 °C": {"log10_per_second": {"HSE06": 4.5, "HISS": 3.3, "LC-ωPBE": 2.8, "r²SCAN": 4.0, "r²SCAN+rVV10": 4.1, "RPBE": 5.4}, "spread_in_decades": 2.6, "rate_over_that_with_D_for_every_moving_H": 1.7}}, "electrons_in_HSE06": {"gap of Si₀.₇₅Ge₀.₂₅, eV": 0.9, "start": {"iao_charges": {"F232": -0.52, "H233": 0.45, "Si2": -0.09}, "hirshfeld_spins": {"Si2": 0.54}, "localised orbitals over the valence edge of Si₀.₇₅Ge₀.₂₅": [{"eV": -0.14, "spin": "up", "filling": 1.0, "largest_shares": {"Si2": 0.31}}, {"eV": 1.28, "spin": "down", "filling": 0.0, "largest_shares": {"Si2": 0.33}}]}, "top": {"iao_charges": {"F232": -0.39, "H233": 0.29, "Si2": 0.29}, "hirshfeld_spins": {"H233": 0.15, "Si7": 0.13, "F232": 0.09, "Si2": 0.07}, "localised orbitals over the valence edge of Si₀.₇₅Ge₀.₂₅": [{"eV": 0.73, "spin": "up", "filling": 1.0, "largest_shares": {"H233": 0.22, "Si7": 0.07, "F232": 0.07, "Si2": 0.06}}]}, "end": {"iao_charges": {"F232": -0.54, "H233": -0.06, "Si2": 0.53}, "hirshfeld_spins": {"Si1": 0.17, "H233": 0.16, "Si7": 0.16, "Si23": 0.14}, "localised orbitals over the valence edge of Si₀.₇₅Ge₀.₂₅": [{"eV": -0.06, "spin": "up", "filling": 1.0, "largest_shares": {"H233": 0.15, "Si23": 0.14, "Si1": 0.12, "Si7": 0.12}}, {"eV": 1.04, "spin": "down", "filling": 0.0, "largest_shares": {"H233": 0.15, "Si7": 0.12, "Si23": 0.1, "Si1": 0.1}}]}}, "ends_in_HSE06": {"start": [{"atom": "F232", "bonds_angstrom": {"H233": 0.937}}, {"atom": "H233", "bonds_angstrom": {"F232": 0.937}}, {"atom": "Si2", "bonds_angstrom": {"Si10": 2.324, "Si5": 2.326, "Ge24": 2.339}, "bond_angles_degrees": [112.6, 113.7, 114.9]}], "end": [{"atom": "F232", "bonds_angstrom": {"Si2": 1.617}}, {"atom": "H233", "bonds_angstrom": {"Si1": 1.613}}, {"atom": "Si2", "bonds_angstrom": {"F232": 1.617, "Si10": 2.338, "Ge24": 2.345, "Si5": 2.346}, "bond_angles_degrees": [103.2, 104.1, 109.3, 111.3, 113.7, 114.3]}]}, "near_atoms_in_HSE06_angstrom": {"start": {"H233": [-0.11, -0.16, -3.52], "F232": [-0.06, -0.22, -2.58], "O174": [-0.52, 1.7, -0.65], "Si7": [-1.61, 1.55, 0.58], "Si2": [2.23, -0.37, 0.77], "O173": [-0.35, -2.28, -0.46], "Ge24": [0.89, -0.38, 2.68], "Si3": [-1.59, -2.29, 0.64], "Si1": [-2.98, -0.39, 0.41], "Si144": [0.43, 2.68, -1.52], "O217": [1.62, 1.9, -2.28], "Si135": [0.44, -3.28, -1.45], "O218": [1.6, -2.57, -2.29], "O185": [2.97, -0.39, -2.45], "Si10": [3.47, 1.58, 0.5], "O195": [-2.27, -1.79, -2.63], "O221": [-3.82, -0.45, -1.03], "Si153": [3.08, 1.2, -2.37], "Si5": [3.44, -2.34, 0.52], "Si145": [3.09, -1.99, -2.38], "O198": [3.99, 1.59, -1.08], "Si148": [-3.6, -0.89, -2.56], "O231": [3.96, -2.4, -1.07], "O230": [-0.38, -0.11, -5.13], "O203": [-0.01, 2.47, -4.81], "O162": [-1.14, -2.64, -4.85], "Si131": [-0.79, 1.37, -5.68], "Si158": [-0.51, -1.57, -5.86]}, "top, those over 0.1 Å from the start": {"H233": [0.0, 0.0, 0.0], "F232": [0.99, -0.22, -0.39], "O174": [-0.71, 1.85, -0.91], "Si7": [-1.58, 1.48, 0.48], "Si2": [2.28, -0.36, 0.89], "O173": [-0.42, -2.43, -0.48], "Si144": [0.4, 2.78, -1.61]}, "end, those over 0.1 Å from the start": {"H233": [-1.56, -0.05, -0.45], "F232": [1.11, -0.24, -0.42], "O174": [-0.6, 1.92, -0.73], "O173": [-0.39, -2.45, -0.44], "Si1": [-2.91, -0.44, 0.35], "Si144": [0.45, 2.8, -1.57]}}, "other_routes_in_r²SCAN": ["Its top lies 0.00 eV over the given one's.", "Its top lies 0.00 eV over the given one's."], "run_times": ["r²SCAN relaxation in our DFT code (231 atoms): 51 s on 16 vCPUs (AMD EPYC).", "r²SCAN single point with a search for lower states in our DFT code, 6 runs (230 to 232 atoms): 155 to 573 s each on 16 vCPUs (AMD EPYC, Intel Xeon).", "sketches of the reaction's routes from a model of springs: 7 s on 2 vCPUs (AMD EPYC).", "searches for saddles and their ends with a learned potential, and not DFT (232 atoms): 53 s on one shared H100.", "r²SCAN single point in our DFT code, 3 runs (232 atoms): 104 to 171 s each on 16 vCPUs (Intel Xeon, Intel Xeon 6975P-C, Intel Xeon Platinum 8375C).", "r²SCAN relaxation of a reaction's end in our DFT code, 8 runs (230 to 232 atoms): 79 to 525 s each on 16 vCPUs (AMD EPYC, Intel Xeon).", "search of the reaction's routes with the learned potential PET-MAD (232 atoms): 849 s on 16 vCPUs (AMD EPYC).", "r²SCAN elastic band in our DFT code, 3 runs (232 atoms): 1,689 to 2,821 s each on 32 vCPUs (AMD EPYC, AMD EPYC 9755).", "HSE06 relaxation in our DFT code (231 atoms): 279 s on 16 vCPUs (AMD EPYC).", "HSE06 single point with a search for lower states in our DFT code, 2 runs (230 to 231 atoms): 30 to 31 s each on one H200.", "HSE06 relaxation of a reaction's end in our DFT code, 2 runs (232 atoms): 596 to 1,124 s each on 16 vCPUs (AMD EPYC).", "HSE06 elastic band in our DFT code (232 atoms): 7,367 s on 32 vCPUs (AMD EPYC).", "HSE06 single point with a search for lower states in our DFT code, 4 runs (231 to 232 atoms): 33 to 38 s each on one H100.", "HSE06 relaxation of a reaction's end in our DFT code (230 atoms): 18 s on one H200.", "HSE06 relaxation of a reaction's end in our DFT code (231 atoms): 15 s on one H100.", "HISS single point with a search for lower states in our DFT code, 4 runs (231 to 232 atoms): 49 to 50 s each on one H100.", "HISS single point with a search for lower states in our DFT code, 2 runs (230 to 231 atoms): 48 to 51 s each on one H200.", "RPBE single point with a search for lower states in our DFT code, 6 runs (230 to 232 atoms): 116 to 244 s each on 16 vCPUs (AMD EPYC, Intel Xeon).", "r²SCAN+rVV10 single point with a search for lower states in our DFT code, 6 runs (230 to 232 atoms): 125 to 405 s each on 16 vCPUs (AMD EPYC, Intel Xeon).", "LC-ωPBE single point with a search for lower states in our DFT code, 4 runs (231 to 232 atoms): 75 to 100 s each on one H100.", "LC-ωPBE single point with a search for lower states in our DFT code, 2 runs (230 to 231 atoms): 68 to 74 s each on one H200.", "r²SCAN displacements of hydrogen in our DFT code, 3 runs (232 atoms): 254 to 739 s each on 16 vCPUs (AMD EPYC, Intel Xeon)."]}